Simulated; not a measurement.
{"formula": "MgPt2Ag", "space_group": "P4/mmm", "property": "electric field gradients and quadrupole couplings", "method": {"name": "r²SCAN", "program": "dft", "known_error": "These runs use's own PAW data, which differ from the ground state's."}, "notes": ["The gradients are for atoms at rest. Vzz is the tensor's principal value of largest size. A coupling is the size of eQVzz/h, for the isotope's tabulated quadrupole moment Q (Stone, IAEA, INDC(NDS)-0833, 2021).", "Spin–orbit coupling is left out, which can move the gradients at and beside Pt. In our tests it moved some heavy elements' by next to nothing, and Bi's in Bi₂Se₃ by over half.", "We haven't compared a gradient at Pt with measurement, so the known error doesn't cover it."], "caution": "Some of these results are doubtful; see the notes after them.", "structure": {"cell": {"a": 4, "c": 3.944}, "sites": [["Mg", "1a", 0, 0, 0], ["Pt", "2e", 0, 0.5, 0.5], ["Ag", "1c", 0.5, 0.5, 0]], "relaxed_in": "r²SCAN", "starting_structure": "a calculated one from the Alexandria database"}, "values": {"sites": {"Mg": {"Vzz_1e21_V_per_m2": -0.8, "asymmetry": 0.0, "isotope": "25Mg", "quadrupole_coupling_size_MHz": 3.84, "highest_NQR_line_MHz": 1.15}, "Pt": {"Vzz_1e21_V_per_m2": 10.3, "asymmetry": 0.89, "Vzz_axis": "along c"}, "Ag": {"Vzz_1e21_V_per_m2": -6.43, "asymmetry": 0.0}}}, "ground_state": {"method": "r²SCAN", "program": "dft", "energy_above_hull_meV_per_atom": 54, "magnetic_order": "none"}, "notes_on_the_results": {"notes": ["By Löwdin's projections in the DFT code, Pt's d orbitals hold 9.29 electrons, and dxy + dx²−y² − (dxz + dyz)/2 − dz² is −0.13, with z along the axis of Vzz. These counts move charge from anions to cations, so they compare only between sites with like neighbours, and to about 0.03 electron. A positive imbalance makes Vzz more positive, but uneven p orbitals, which aren't counted, often outweigh it.", "The gradient at Pt is what is left of large parts that cancel.", "At Mg and Ag, a coarser mesh of k-points may change the gradient by up to a quarter, or by 0.04 × 10²¹ V/m² where it is small.", "Where the asymmetry is near 1, Vzz's sign and axis say little."]}, "run_times": {"this_property": ["r²SCAN single point with electric field gradients (4 atoms, 15,680 k-points): 59 s on 4 vCPUs (Intel Xeon).", "r²SCAN single point with electric field gradients on a coarser k-mesh as a check (4 atoms, 6,300 k-points): 52 s on 4 vCPUs (Intel Xeon).", "r²SCAN single point (4 atoms, 3,380 k-points): 20 s on 4 vCPUs (AMD EPYC).", "Together these used 8.7 vCPU-minutes."]}}